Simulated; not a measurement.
{"formula": "Na2PdF5", "space_group": "C2/m", "property": "refractive index and optical absorption", "method": {"name": "r²SCAN by independent particles, moved to HSE06's gap, without excitons, local fields, phonons or spin–orbit coupling", "program": "dft", "known_error": "We have no test on magnets, and in our tests on 54 other crystals with direct gaps over 1.2 eV, it missed the refractive index measured below the gap by 3% on average."}, "notes": ["The onsets share the error of HSE06's gap. In our one test on a magnet of a 4d or 5d metal HSE06's gap was about 2 eV wider than the measured one, and in 44 magnetic insulators of 3d metals it missed by 0.7 eV on average.", "The remaining notes are on the crystal's structure and ground state.", "r²SCAN can choose the wrong magnetic order, or give one to a crystal that really has none."], "caution": "Some of these results are doubtful; see the notes after them.", "values": {"refractive_index_at_long_wavelengths": 1.79, "electronic_permittivity": 3.34, "refractive_index_at_589_nm": 1.99, "refractive_index_at_589_nm_by_polarisation": {"at 51° from a": 1.54, "at 15° from c": 1.57, "along b": 2.86}, "birefringence_at_long_wavelengths": 0.784, "birefringence_at_589_nm": 1.315, "abbe_number": 3.6, "onset_of_direct_absorption_at_1_per_μm_eV": 3.02, "onset_above_band_gap_eV": 0.04, "onset_of_direct_absorption_at_10_per_μm_eV": 3.02, "direct_absorption_at_589_nm_per_μm": 0, "efficiency_of_an_ideal_solar_cell_0.5_μm_thick_by_direct_absorption_percent": 4.3}, "structure": {"cell": {"a": 10.197, "b": 4.356, "c": 6.585, "beta": 126.15}, "sites": [["Na", "4i", 0.204, 0, 0.751], ["Pd", "2a", 0, 0, 0], ["F", "2b", 0, 0.5, 0], ["F", "4i", 0.0497, 0, 0.334], ["F", "4i", 0.2312, 0, 0.1383]], "relaxed_in": "r²SCAN", "starting_structure": "a calculated one from the Alexandria database"}, "ground_state": {"method": "r²SCAN", "program": "dft", "energy_above_hull_meV_per_atom": 10, "magnetic_order": "antiferromagnetic"}, "notes_on_the_results": {"notes": ["Every transition is moved up by 1.78 eV, which makes the least direct gap 3.02 eV, as in HSE06. The band gap in HSE06 is 2.97 eV, and without phonons nothing is absorbed between the two.", "The transition across r²SCAN's least direct gap is allowed: its Kane energy 2|p|²/m is 1.98 eV, as a mean over polarisations.", "Some polarisation reaches 1 per μm at 3.02 eV, and at 4.48 eV all of them do, a spread of 1.46 eV. The first polarisation lies along b and the last at 47° from c, 61° apart.", "Up to 10 eV, the mean ε₂, smoothed by 0.1 eV, has peaks of 14 at 3.1 eV, 1.9 at 6.8 eV and 4.7 at 7.7 eV.", "The mean indices, the absorption, its onsets and the efficiency are from n and k averaged over the three principal polarisations, whose permittivities are the eigenvalues of the complex tensor. The electronic permittivity is the mean of those eigenvalues in the static limit, and so needn't be the mean index squared.", "Sunlight (AM1.5G) offers 2.0 mA/cm² above the band gap of 2.97 eV, of which a film 500 nm thick on a mirror, with no reflection at its front, absorbs 1.8. With only the radiative loss of a perfect absorber with that gap, a film's efficiency would be 4.3%. That is as uncertain as the absorption near the edge.", "At photon energies where a polarisation has a negative ε₁ and an ε₂ under 0.05, it reflects light and hardly absorbs it, so its k counts as zero in the absorption, the onsets and the efficiency.", "The shift exceeds the gap that it corrects, so the strength of the absorption near the edge is uncertain. Where that absorption is strong, the index is uncertain too, even at long wavelengths. In a magnet one shift for all transitions is crude, and those within an ion's own shell, which colour many such crystals, are missing.", "The remaining notes are on the crystal's structure and ground state.", "Without a U, the gap in r²SCAN of a compound with moments on an open d shell can be several times too narrow."]}, "run_times": {"this_property": ["HSE06 single point with band energies (16 atoms, 40 k-points, bands at 6 k-points, spin-polarised): 2.1 min on 16 vCPUs (Intel Xeon).", "r²SCAN single point with independent-particle optics (16 atoms, 196 k-points, 131 bands, k·p interpolation between the k-points, spin-polarised): 1.7 min on 16 vCPUs (Intel Xeon).", "r²SCAN single point with independent-particle optics (16 atoms, 196 k-points, 1 k-point for the optics, 32 empty bands, spin-polarised): 30 s on 16 vCPUs (AMD EPYC).", "Together these used 69 vCPU-minutes."]}}